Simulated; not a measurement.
{"formula": "SrSn4Se6", "space_group": "P1", "property": "band gap under pressure", "method": {"name": "r²SCAN+rVV10, from cells of slightly less and more volume with the shape and atoms relaxed, at 0 K", "program": "dft", "known_error": "In our tests of r²SCAN on nine mostly stiff crystals without moments, the gap's dE/d ln V was on average 1.0 eV from the measured one and its dE/dP 7 meV per GPa, though a soft crystal's error per GPa can be many times that."}, "notes": ["The slopes leave out spin–orbit coupling, which can change them."], "caution": "The crystal's structure or ground state is in some doubt; see the notes after the results.", "values": {"gap_slope_with_pressure_meV_per_GPa": -76.7, "gap_slope_with_log_volume_eV": 1.69, "least_direct_gap_slope_with_log_volume_eV": 1.2, "hydrostatic_bulk_modulus_GPa": 22.0}, "structure": {"cell": {"a": 6.179, "b": 6.301, "c": 9.284, "alpha": 73.21, "beta": 72.16, "gamma": 77.13}, "sites": [["Sr", "1a", 0, 0, 0], ["Sn", "1a", 0.3205, 0.7308, 0.3379], ["Sn", "1a", 0.4129, 0.2918, 0.6965], ["Sn", "1a", 0.8145, 0.6858, 0.7614], ["Sn", "1a", 0.9607, 0.3445, 0.3139], ["Se", "1a", 0.046, 0.496, 0.9907], ["Se", "1a", 0.2864, 0.7515, 0.6184], ["Se", "1a", 0.4747, 0.9706, 0.0785], ["Se", "1a", 0.5002, 0.3148, 0.3724], ["Se", "1a", 0.8498, 0.2819, 0.6992], ["Se", "1a", 0.8911, 0.7723, 0.3525]], "relaxed_in": "r²SCAN+rVV10", "starting_structure": "a calculated one from the Alexandria database"}, "ground_state": {"method": "r²SCAN+rVV10", "program": "dft", "energy_above_hull_meV_per_atom": 90, "band_gap_eV": 1.06, "band_gap_with_spin_orbit_eV": 1.04, "magnetic_order": "none"}, "notes_on_the_results": {"notes": ["With 2% less and more volume (steps of 0.02 in ln V), and the shape and atoms relaxed, the pressure changes by +0.47 and −0.42 GPa, which is a bulk modulus of 22.0 GPa. Each 1% of volume changes a by 0.22%, b by 0.32% and c by 0.46%, and the angles too.", "The r²SCAN+rVV10 gap changes by −35 meV when squeezed and by +33 meV when stretched, so dE/d ln V is 1.69 eV and dE/dP is −76.7 meV per GPa.", "The least direct gap changes by −25 meV when squeezed and by +23 meV when stretched, so its dE/d ln V is 1.20 eV and its dE/dP is −54.6 meV per GPa.", "The remaining notes are on the crystal's structure and ground state.", "At its size, the gap in r²SCAN+rVV10 is typically 20 to 40% too narrow, by our tests, and can be under half the real one."]}, "run_times": {"this_property": ["r²SCAN+rVV10 relaxation in a fixed cell, 11 runs (11 atoms, 128 k-points): from 42 s (5 steps) to 85 s (8 steps) on 16 vCPUs (AMD EPYC), summing to 11 min.", "r²SCAN+rVV10 single point with band energies, 3 runs (11 atoms): from 14 s (36 k-points, bands at 82 k-points) to 21 s (40 k-points, bands at 94 k-points) on 16 vCPUs (AMD EPYC), summing to 50 s.", "Together these used 3.2 vCPU-hours."]}}